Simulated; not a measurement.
{"material": "amorphous SiO₂/largely crystalline HfO₂ with an oxide layer of 75% Y and 25% P", "family": "dipole layers between amorphous silica and largely crystalline hafnia", "design": {"dopant": "P", "codopant": "Y", "share": 75}, "added_cations_1e14_per_cm2": {"P": 1.81, "Y": 5.44}, "method": "Learned potentials made this structure. NEP89 quenched the two films, and PET-MAD relaxed them, and then, with every mass set to 25 u, melted the middle of the stack at 5000 K, held it at 3200 K for 4.5 ps, cooled it to 1400 K in 9 ps and then to 100 K, and relaxed it. r²SCAN at 500 eV (PAW, Γ point, dipole correction) then relaxed it for up to 12 steps, towards 0.12 eV/Å. Atoms tagged 0 stayed where the potentials put them, and those tagged 2 moved as one body. The undoped stacks' and crystalline oxides' values were calculated beforehand in the DFT code, with the same PAW files. A threshold shift is the vacuum step of a blank, which is the same stack with a layer of HfO₂, less this stack's. In trials with P alone, no chain of bonds joined the silica to the hafnia in 3 of 16 cells. The shift of such a cell is that of two separate faces with the oxide between them, and not of a bonded gate stack.", "check_against_measurements": "This method missed its check: for six elements, differences between mean shifts were 0.32 V off, where 0.25 was allowed and predicting no change gives 0.44. That supports a large change's direction, and not its size. The other quantities are unchecked. No measured shift was compared for P. Measured with Y alone, in other stacks: −0.14 V for 0.1 nm of its oxide, and −0.22 V for 0.7 nm (Zheng et al., IEEE Transactions on Electron Devices, 2022).", "limits": "There is no silicon channel, gate metal or fixed charge, and the layer was put at the interface by hand. The potentials have no explicit long-range electrostatics. PET-MAD's energies favour large dipoles more than r²SCAN's do, so it probably exaggerates differences between layers. The slab's free faces can set its gap. The melt's height is fixed by an assumed volume for each oxide, which the added thickness mostly repeats.", "note": "This is one small glass. Its step scatters from glass to glass by 0.6 to 1.2 V, depending on the layer, so only the mean of many is a prediction. A state's shares are as the DFT code divides it among the atoms, and another division would give other shares.", "zero_of_the_shifts": "The blank only adds HfO₂ to HfO₂, which should shift nothing, yet its vacuum step lies 0.26 ± 0.05 V from that of the stack with no layer, for an unknown cause. So the zero of these shifts is unsure by about that much, and those from the blank were mostly more negative than the measured ones.", "threshold_shift_of_all_cells_V": {"mean": -0.339, "standard_error": 0.076, "cells": 128, "mean_from_the_stack_with_no_layer": -0.074}, "r2SCAN": {"vacuum_step_hafnia_less_silica_eV": -0.311, "slab_gap_eV": 4.196, "highest_filled_state_shares": {"O": 0.95, "Si": 0.0, "Hf": 0.05, "Y": 0.0, "P": 0.0}, "lowest_empty_state_shares": {"O": 0.61, "Si": 0.35, "Hf": 0.0, "Y": 0.03, "P": 0.0}, "threshold_shift_V": -0.955, "largest_force_left_eV_per_angstrom": 0.098, "dopants": {"P": {"effective_coordination_number": 3.97, "oxygen_bond_angstrom": 1.543, "share_of_its_oxygens_on_Si": 0.12, "share_of_its_oxygens_on_Hf": 0.38}, "Y": {"effective_coordination_number": 4.93, "oxygen_bond_angstrom": 2.234, "share_of_its_oxygens_on_Si": 0.42, "share_of_its_oxygens_on_Hf": 0.5}}, "Si_O_Si_bridges": 42, "oxygens_on_one_Si": 12, "O_O_bonds": 0}, "structure_from_the_learned_potentials": {"cell_angstrom": [10.5, 10.5, 30.0], "elements": "O O Si O O O O O O Si Si O Si Si Si O O O Si O O O Si O O O Si Si O O Si O O O Si O Si O O Si O O O O O Si O Si O Si Si O O Si Si Si O O O O O Si O O O O Si Si O O O O Hf O O Hf Hf O O Hf O O O Hf O O O O O O O O O Hf O O O Hf Hf O O Hf O Hf O O Hf O Hf O Hf O O O Hf O Hf Hf O O O O O Hf Hf O Hf Hf Hf Hf O O O O O O Hf O O O O Hf O O Y Y O O O Y O O O O O Y Y O Y P O O O O O P", "tags": "0111101110000010111110111110000101101110001000100110001101101110110101012112212111112221121122221122211112222121211112222211211211111122112222221111111111111111111111", "positions_angstrom": [[4.499, 5.243, 8.298], [1.982, 2.099, 9.693], [6.437, 1.344, 17.682], [0.712, 8.744, 14.395], [7.95, 7.681, 13.758], [5.368, 9.921, 8.127], [8.03, 6.474, 11.327], [9.47, 9.826, 11.963], [1.178, 5.301, 11.17], [0.792, 3.009, 8.948], [7.914, 2.068, 6.674], [8.447, 5.785, 8.807], [2.76, 0.124, 5.933], [0.438, 2.083, 6.163], [7.867, 6.973, 9.786], [2.792, 8.955, 5.52], [5.067, 4.934, 10.874], [8.93, 8.298, 9.735], [1.934, 6.75, 11.097], [3.324, 6.733, 10.179], [0.554, 10.279, 9.966], [0.823, 3.657, 5.778], [6.155, 10.214, 11.563], [6.166, 0.665, 10.18], [1.252, 0.128, 16.077], [8.944, 1.994, 12.887], [2.055, 1.736, 12.985], [3.788, 9.513, 8.321], [1.086, 4.467, 8.229], [6.609, 2.054, 5.668], [2.963, 7.455, 6.351], [6.174, 6.941, 9.504], [4.731, 3.863, 6.043], [8.033, 3.757, 14.716], [4.775, 6.026, 9.707], [4.02, 1.155, 5.515], [5.563, 4.926, 12.425], [0.792, 7.889, 10.839], [7.11, 0.376, 12.691], [8.201, 5.135, 7.35], [9.337, 1.757, 5.92], [6.716, 5.608, 6.781], [1.283, 3.132, 12.552], [8.079, 3.522, 7.378], [2.84, 0.066, 7.552], [6.01, 0.874, 8.543], [6.882, 3.961, 12.469], [5.057, 2.26, 6.201], [9.622, 5.495, 6.58], [0.273, 4.013, 11.587], [8.31, 3.491, 13.171], [3.342, 8.028, 7.828], [1.396, 0.926, 5.473], [5.08, 5.308, 6.768], [2.023, 0.523, 10.199], [7.229, 7.418, 12.382], [7.493, 1.018, 7.864], [2.396, 0.783, 11.748], [5.815, 6.586, 12.736], [1.676, 6.366, 6.368], [9.518, 4.419, 12.519], [8.695, 0.36, 13.069], [10.288, 3.306, 10.195], [4.261, 6.503, 5.97], [3.208, 9.933, 9.796], [2.488, 6.958, 12.605], [0.707, 5.04, 6.717], [10.139, 9.074, 10.635], [0.707, 1.94, 7.745], [4.422, 4.508, 13.48], [5.08, 1.998, 7.814], [0.972, 0.699, 13.731], [9.104, 4.672, 22.988], [7.305, 9.369, 19.215], [3.53, 7.817, 20.032], [3.853, 2.085, 24.093], [7.353, 2.086, 24.095], [5.701, 0.161, 16.911], [5.602, 6.034, 24.468], [4.276, 6.28, 16.765], [0.24, 10.296, 18.81], [6.355, 2.636, 16.687], [9.24, 8.949, 17.11], [9.234, 8.723, 19.13], [0.349, 8.808, 22.712], [9.105, 3.23, 24.517], [3.852, 8.808, 22.709], [5.886, 1.548, 19.24], [0.547, 5.755, 15.594], [3.857, 6.086, 22.51], [3.524, 2.811, 19.824], [8.778, 6.852, 19.594], [7.347, 8.806, 22.71], [9.097, 9.92, 22.995], [7.351, 6.088, 22.51], [9.098, 0.786, 24.468], [0.978, 2.5, 19.009], [0.204, 5.86, 20.24], [5.6, 9.924, 22.998], [7.357, 3.557, 22.702], [2.102, 3.227, 24.511], [0.215, 1.202, 20.306], [8.942, 2.014, 20.473], [4.015, 1.032, 20.398], [7.4, 4.459, 18.584], [0.353, 6.088, 22.508], [5.605, 4.674, 22.986], [5.601, 0.789, 24.474], [0.349, 7.331, 24.098], [9.167, 9.978, 20.84], [3.851, 7.332, 24.098], [2.12, 0.072, 20.789], [9.097, 8.476, 24.522], [5.577, 10.181, 20.92], [7.544, 4.322, 16.63], [3.061, 4.498, 16.127], [7.357, 5.477, 20.213], [0.351, 2.084, 24.092], [2.1, 6.032, 24.464], [3.855, 3.556, 22.7], [2.101, 0.785, 24.465], [0.349, 0.837, 22.509], [0.555, 7.804, 19.91], [7.498, 0.697, 20.319], [7.347, 7.332, 24.099], [3.599, 6.934, 15.027], [2.581, 3.392, 18.204], [2.1, 9.919, 22.993], [5.4, 8.698, 19.206], [3.998, 5.872, 20.369], [2.335, 8.534, 17.438], [9.183, 4.754, 20.913], [5.563, 4.673, 20.922], [8.024, 1.121, 18.038], [3.858, 0.837, 22.511], [2.1, 8.475, 24.521], [2.043, 8.985, 19.252], [5.89, 6.91, 19.883], [7.348, 0.838, 22.512], [0.353, 3.557, 22.698], [5.598, 8.478, 24.527], [2.104, 4.671, 22.986], [9.101, 6.034, 24.466], [5.603, 3.232, 24.513], [9.412, 7.865, 15.259], [4.048, 8.245, 13.299], [8.972, 10.42, 14.618], [6.829, 8.694, 11.441], [4.742, 9.898, 12.203], [4.546, 3.091, 15.368], [5.032, 8.018, 17.388], [3.196, 2.116, 14.007], [2.05, 5.149, 20.77], [8.931, 6.034, 16.71], [3.822, 10.179, 18.923], [9.638, 0.554, 16.694], [3.589, 10.233, 16.72], [2.962, 9.783, 14.527], [2.366, 5.345, 14.223], [1.44, 10.037, 14.672], [3.643, 5.279, 18.478], [0.534, 5.368, 18.15], [3.407, 2.021, 17.056], [5.827, 5.228, 16.149], [9.779, 3.738, 16.718], [10.261, 5.187, 16.806]]}, "structure_after_r2SCAN": {"cell_angstrom": [10.5, 10.5, 30.0], "elements": "O O Si O O O O O O Si Si O Si Si Si O O O Si O O O Si O O O Si Si O O Si O O O Si O Si O O Si O O O O O Si O Si O Si Si O O Si Si Si O O O O O Si O O O O Si Si O O O O Hf O O Hf Hf O O Hf O O O Hf O O O O O O O O O Hf O O O Hf Hf O O Hf O Hf O O Hf O Hf O Hf O O O Hf O Hf Hf O O O O O Hf Hf O Hf Hf Hf Hf O O O O O O Hf O O O O Hf O O Y Y O O O Y O O O O O Y Y O Y P O O O O O P", "tags": "0111101110000010111110111110000101101110001000100110001101101110110101012112212111112221121122221122211112222121211112222211211211111122112222221111111111111111111111", "positions_angstrom": [[4.499, 5.243, 8.298], [2.023, 2.137, 9.661], [6.649, 1.431, 17.555], [0.837, 8.84, 14.299], [7.991, 7.761, 13.71], [5.368, 9.921, 8.127], [8.102, 6.538, 11.292], [9.53, 9.858, 11.909], [1.19, 5.322, 10.99], [0.792, 3.009, 8.948], [7.914, 2.068, 6.674], [8.447, 5.785, 8.807], [2.76, 0.124, 5.933], [0.438, 2.083, 6.163], [7.902, 7.011, 9.755], [2.792, 8.955, 5.52], [5.118, 4.936, 10.82], [8.97, 8.334, 9.677], [1.954, 6.761, 11.035], [3.39, 6.784, 10.178], [0.593, 10.327, 9.926], [0.823, 3.657, 5.778], [6.2, 10.258, 11.55], [6.175, 0.7, 10.168], [1.462, 0.159, 16.026], [9.035, 2.041, 12.783], [2.132, 1.831, 12.949], [3.788, 9.513, 8.321], [1.086, 4.467, 8.229], [6.609, 2.054, 5.668], [2.963, 7.455, 6.351], [6.207, 6.972, 9.475], [4.731, 3.863, 6.043], [8.075, 3.789, 14.615], [4.819, 6.049, 9.685], [4.02, 1.155, 5.515], [5.671, 4.944, 12.35], [0.839, 7.928, 10.776], [7.193, 0.418, 12.644], [8.201, 5.135, 7.35], [9.337, 1.757, 5.92], [6.716, 5.608, 6.781], [1.366, 3.23, 12.497], [8.079, 3.522, 7.378], [2.84, 0.066, 7.552], [6.01, 0.874, 8.543], [6.996, 3.997, 12.33], [5.057, 2.26, 6.201], [9.622, 5.495, 6.58], [0.319, 4.061, 11.528], [8.392, 3.532, 13.083], [3.342, 8.028, 7.828], [1.396, 0.926, 5.473], [5.08, 5.308, 6.768], [2.058, 0.567, 10.181], [7.282, 7.474, 12.338], [7.493, 1.018, 7.864], [2.447, 0.856, 11.718], [5.888, 6.608, 12.647], [1.676, 6.366, 6.368], [9.596, 4.49, 12.478], [8.78, 0.414, 13.008], [10.289, 3.279, 10.191], [4.261, 6.503, 5.97], [3.227, 9.952, 9.795], [2.467, 6.903, 12.557], [0.707, 5.04, 6.717], [10.182, 9.108, 10.58], [0.707, 1.94, 7.745], [4.576, 4.515, 13.431], [5.08, 1.998, 7.814], [1.067, 0.804, 13.723], [9.359, 4.732, 22.85], [7.551, 9.422, 19.09], [3.782, 7.885, 19.909], [4.107, 2.146, 23.955], [7.607, 2.146, 23.957], [5.936, 0.274, 16.724], [5.856, 6.095, 24.33], [4.39, 6.41, 16.676], [0.492, 10.344, 18.677], [6.53, 2.764, 16.633], [9.454, 9.055, 17.002], [9.481, 8.778, 19.009], [0.603, 8.869, 22.574], [9.36, 3.29, 24.379], [4.107, 8.868, 22.57], [6.096, 1.579, 19.112], [0.726, 5.778, 15.456], [4.111, 6.146, 22.371], [3.768, 2.857, 19.7], [9.023, 6.918, 19.48], [7.601, 8.867, 22.572], [9.352, 9.981, 22.857], [7.605, 6.148, 22.371], [9.353, 0.846, 24.329], [1.209, 2.533, 18.856], [0.449, 5.913, 20.108], [5.855, 9.984, 22.86], [7.612, 3.618, 22.563], [2.356, 3.288, 24.373], [0.468, 1.24, 20.181], [9.201, 2.048, 20.324], [4.25, 1.073, 20.258], [7.629, 4.533, 18.475], [0.608, 6.149, 22.37], [5.86, 4.734, 22.848], [5.856, 0.85, 24.336], [0.604, 7.391, 23.96], [9.418, 10.034, 20.703], [4.106, 7.392, 23.96], [2.366, 0.104, 20.656], [9.351, 8.536, 24.384], [5.815, 10.223, 20.778], [7.679, 4.459, 16.528], [3.24, 4.53, 16.07], [7.605, 5.548, 20.1], [0.606, 2.145, 23.953], [2.355, 6.092, 24.326], [4.11, 3.616, 22.561], [2.355, 0.846, 24.326], [0.603, 0.898, 22.37], [0.809, 7.853, 19.769], [7.742, 0.752, 20.181], [7.602, 7.392, 23.961], [3.708, 6.95, 14.9], [2.814, 3.438, 18.093], [2.355, 9.98, 22.854], [5.643, 8.754, 19.076], [4.246, 5.938, 20.243], [2.611, 8.506, 17.306], [9.433, 4.811, 20.778], [5.81, 4.738, 20.788], [8.23, 1.203, 17.919], [4.113, 0.898, 22.372], [2.355, 8.535, 24.382], [2.289, 9.028, 19.111], [6.128, 6.96, 19.723], [7.603, 0.898, 22.373], [0.608, 3.618, 22.559], [5.852, 8.539, 24.388], [2.359, 4.732, 22.848], [9.356, 6.094, 24.328], [5.858, 3.292, 24.374], [9.511, 8.001, 15.158], [4.066, 8.223, 13.175], [9.091, 10.487, 14.548], [6.859, 8.739, 11.393], [4.798, 9.961, 12.206], [4.733, 3.134, 15.305], [5.27, 8.121, 17.234], [3.256, 2.258, 13.965], [2.292, 5.191, 20.634], [9.119, 6.128, 16.57], [4.05, 10.232, 18.763], [9.858, 0.671, 16.613], [3.848, 10.248, 16.572], [3.096, 9.85, 14.388], [2.502, 5.268, 14.161], [1.589, 10.109, 14.604], [3.839, 5.351, 18.368], [0.706, 5.426, 18.004], [3.625, 2.045, 16.95], [5.964, 5.368, 16.093], [9.93, 3.808, 16.567], [10.429, 5.245, 16.668]]}, "run_times": ["melt and quench of 2 cells with the learned potential PET-MAD, 64 runs (166 atoms): 2,109 to 5,119 s each on 4 vCPUs (AMD EPYC, Intel Xeon).", "r²SCAN relaxation, 128 runs (166 atoms): 110 to 1,414 s each on 16 vCPUs (AMD EPYC, Intel Xeon).", "HSE06 single point, 4 runs (166 atoms): 738 to 1,141 s each on 16 vCPUs (Intel Xeon)."]}